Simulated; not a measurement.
{"formula": "AgAl2", "space_group": "P-3m1", "property": "plasma frequency and Fermi velocity", "method": {"name": "r²SCAN", "program": "The DFT code and BoltzTraP2 26.3.1", "known_error": "In our tests on 28 metals, its plasma frequencies missed the measured ones by 13% in the median and were mostly too high, most of all in the magnets Fe and FeSn, at 1.7 and 2.6 times the measured."}, "notes": ["BoltzTraP2 interpolated the bands from 449 irreducible k-points. The sums over the Fermi surface are at 300 K, without spin–orbit coupling. The plasma frequency is Drude's, unscreened. All electrons are taken to have one mean free path λ, which isn't calculated. Correlations that make electrons heavier are left out."], "values": {"plasma_frequency_eV": 7.97, "rms_fermi_velocity_1e5_m_per_s": 12.7, "resistivity_times_mean_free_path_1e-16_ohm_m2": 10.3, "lowest_plasma_frequency_eV": 6.76, "highest_plasma_frequency_eV": 8.52, "resistivity_times_mean_free_path_along_best_axis_1e-16_ohm_m2": 9.43, "resistivity_times_mean_free_path_along_worst_axis_1e-16_ohm_m2": 12.7}, "structure": {"cell": {"a": 2.938, "c": 6.57}, "sites": [["Ag", "1a", 0, 0, 0], ["Al", "2d", "1/3", "2/3", 0.3322]], "relaxed_in": "r²SCAN", "starting_structure": "a calculated one from the Alexandria database"}, "ground_state": {"method": "r²SCAN", "program": "dft", "energy_above_hull_meV_per_atom": 4, "magnetic_order": "none"}, "notes_on_the_results": {"notes": ["The plasma frequency is 8.52 eV in the ab plane and 6.76 along c, with a root mean square of 7.97. On their own k-mesh, these sums have 0.25 states per eV and atom at the Fermi level.", "The resistivity times λ is 9.43 × 10⁻¹⁶ Ω m² in the ab plane and 12.7 along c, with a harmonic mean of 10.3."]}, "run_times": {"this_property": ["r²SCAN single point with band energies, 3 runs (3 atoms, 1,014 k-points): from 6 s (bands at 168 k-points) to 7 s (bands at 320 k-points) on 4 vCPUs (AMD EPYC), summing to 20 s.", "BoltzTraP2, band interpolation and Boltzmann transport, 2 runs (3 atoms, 4 bands): 10 s (168 irreducible k-points) and 10 s (449 irreducible k-points) on 4 vCPUs (Intel Xeon).", "Together these used 2.7 vCPU-minutes."]}}